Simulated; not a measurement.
{"formula": "Na3PSe4", "space_group": "I-43m", "property": "band gap under pressure", "method": {"name": "r²SCAN, from cells of slightly less and more volume with the shape and atoms relaxed, at 0 K", "program": "dft", "known_error": "In our tests of r²SCAN on nine mostly stiff crystals without moments, the gap's dE/d ln V was on average 1.0 eV from the measured one and its dE/dP 7 meV per GPa, though a soft crystal's error per GPa can be many times that."}, "notes": ["The remaining notes are on the crystal's structure and ground state.", "The gap in r²SCAN is typically 20 to 30% too narrow, by our tests."], "values": {"gap_slope_with_pressure_meV_per_GPa": -95.9, "gap_slope_with_log_volume_eV": 2.24, "least_direct_gap_slope_with_log_volume_eV": 2.24, "hydrostatic_bulk_modulus_GPa": 23.3}, "structure": {"cell": {"a": 7.306}, "sites": [["Na", "6b", 0, 0.5, 0.5], ["P", "2a", 0, 0, 0], ["Se", "8c", 0.1758, 0.1758, 0.1758]], "relaxed_in": "r²SCAN", "starting_structure": "a calculated one from the Materials Project"}, "ground_state": {"method": "r²SCAN", "program": "dft", "energy_above_hull_meV_per_atom": 0, "band_gap_eV": 1.53, "magnetic_order": "none"}, "notes_on_the_results": {"notes": ["With 2% less and more volume (steps of 0.02 in ln V), and the shape and atoms relaxed, the pressure changes by +0.49 and −0.45 GPa, which is a bulk modulus of 23.3 GPa.", "The r²SCAN gap changes by −46 meV when squeezed and by +44 meV when stretched, so dE/d ln V is 2.24 eV and dE/dP is −95.9 meV per GPa.", "The gap stays direct, so the least direct gap has nearly the same slope."]}, "run_times": {"this_property": ["r²SCAN relaxation in a fixed cell, 3 runs (8 atoms, 6×6×6 k-mesh): from 15 s (2 steps) to 22 s (3 steps) on 4 vCPUs (AMD EPYC), summing to 54 s.", "r²SCAN single point with band energies, 3 runs (8 atoms, 4×4×4 k-mesh, bands at 22 k-points): 8 to 10 s each on 4 vCPUs (AMD EPYC), summing to 28 s.", "Together these used 5.5 vCPU-minutes."]}}